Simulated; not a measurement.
{"formula": "BaEuH2Br2", "space_group": "P4mm", "property": "effective masses", "method": {"name": "r²SCAN without spin–orbit coupling or phonons, as the bare bands' conductivity masses, averaged over each edge's carriers at 300 K", "program": "The DFT code and BoltzTraP2 26.3.1", "known_error": "We have no test on magnets or on bands as narrow as its holes', whose masses depend strongly on the functional, and whose real carriers often hop as small polarons."}, "notes": ["A carrier's mass is the harmonic mean over directions.", "The distance to the next band is the least at one k-point, among the states within 0.1 eV of the edge.", "Spin–orbit coupling on its heavy atoms can change the masses markedly.", "The moments are held in their order, which a real crystal may have lost at 300 K. Another order, even of nearly the same energy, can halve or double a heavy mass.", "Values are capped at 50 mₑ. A heavier mass is only rough, and the interpolation's noise can make it far too light.", "r²SCAN puts europium's filled 4f states too high, so the holes here may be theirs where a real crystal's aren't.", "The remaining notes are on the crystal's structure and ground state.", "r²SCAN can make the volume of a compound of divalent Eu 5% too small.", "r²SCAN puts europium's filled 4f states too high, so the real gap may be much wider than r²SCAN's.", "r²SCAN can choose the wrong magnetic order, or give one to a crystal that really has none."], "caution": "Some of these results are doubtful; see the notes after them.", "values": {"electron_mass_mₑ": 0.55, "electron_masses_by_direction_mₑ": {"in the ab plane": 0.45, "along c": 0.93}, "electron_density_of_states_mass_mₑ": 0.57, "effective_density_of_conduction_states_at_300_K_per_cm3": 1.1e+19, "distance_to_the_next_conduction_band_of_its_spin_eV": 0.73, "hole_mass_mₑ": "over 50", "hole_masses_by_direction_mₑ": {"in the ab plane": "over 50", "along c": "over 50"}, "hole_density_of_states_mass_mₑ": "over 50", "distance_to_the_next_valence_band_of_its_spin_eV": 0.0}, "structure": {"cell": {"a": 4.352, "c": 7.342}, "sites": [["Ba", "1a", 0, 0, 0], ["Eu", "1b", 0.5, 0.5, 0.3827], ["H", "2c", 0.5, 0, 0.2039], ["Br", "1a", 0, 0, 0.5275], ["Br", "1b", 0.5, 0.5, 0.8314]], "relaxed_in": "r²SCAN", "starting_structure": "a calculated one from the Open Quantum Materials Database"}, "ground_state": {"method": "r²SCAN", "program": "dft", "energy_above_hull_meV_per_atom": 23, "magnetic_order": "antiferromagnetic", "kind_of_order_is_decided_in_this_method": false}, "notes_on_the_results": {"notes": ["Holes: 350 mₑ in the ab plane and 190 along c, with a harmonic mean of 270. Their density-of-states mass, with all bands and valleys, is 51 mₑ. At the edge's own wavevector, the next band of its spin lies 0.02 eV lower. Among the states within 0.1 eV of the edge, that vertical distance falls to zero.", "The gap of these bands, 0.90 eV, is well under HSE06's, 2.84, so their edges may be other states than the real ones, or have other shapes.", "The magnetic cell is twice as large as the crystal's primitive cell. That folds the bands, so the next band can be the same one, brought from another wavevector.", "The interpolation failed our checks on a uniform k-mesh of 192 points, so these masses are from one of 490, with any finer points near the band edges.", "The remaining notes are on the crystal's structure and ground state.", "The magnetic order is undecided, since the lowest states are too close to rank with confidence.", "The gap depends on the order: in r²SCAN and on the same k-points, another state, with a net moment of 7.0 μB per formula unit, has a gap that is 0.08 eV narrower."]}, "run_times": {"this_property": ["r²SCAN single point with band energies, 11 runs (12 atoms, 144 k-points, spin-polarised): from 23 s (bands at 30 k-points) to 88 s (bands at 320 k-points) on 16 vCPUs, summing to 7.3 min.", "r²SCAN single point with band energies (12 atoms, 144 k-points, bands at 13 k-points, spin-polarised): 36 s on 4 vCPUs (Intel Xeon).", "BoltzTraP2, band interpolation and Boltzmann transport, 2 runs (12 atoms, 18 bands): 10 s (158 irreducible k-points) and 30 s (393 irreducible k-points) on 4 vCPUs (Intel Xeon).", "Together these used 2.0 vCPU-hours."]}}